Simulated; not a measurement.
{"film": "amorphous InGaZnO₄", "defect": "an oxygen vacancy", "method": "Plane-wave PAW DFT in VASP 6.6.1, with the potentials In_d, Ga_d_GW, Zn, O and H, at 450 eV, in a periodic amorphous cell of about 72 metal atoms, made self-consistent at the one k-point (¼, ¼, ¼). Each run begins with a rough one in PBEsol, which in a charged cell gives a BRMIX warning, as it starts from neutral atoms. Every run is a single point at a structure that r²SCAN relaxed in our DFT code, in a cell that a learned potential had quenched. A defect's structure is a minimum from a search about one site. It needn't be the lowest there, nor its charge the stable one. The cell has one defect for about 100 O, and a uniform background cancels any charge. Its O are matched to the perfect film's by the least movement, which also names any vacant site, and a distance from the defect is from the nearest of that site and its H. r²SCAN and LAK are meta-GGAs, and HSE06 is a screened hybrid. A shift is a core electron's binding energy, as XPS sees it, less its element's mean in the perfect cell. An initial-state shift has no hole, and is that of the depth of r²SCAN's 1s level, for the metals too. A shift with the hole comes from the cost in total energy of taking an electron from one atom's O 1s, In 3d, Ga 2p or Zn 2p shell and out of the cell, while the valence electrons relax, without spin, and the atoms and the other core electrons are held. That cost less the 1s level's depth is set against its mean over eight O, or two atoms of that metal, drawn at random from the perfect cell, and the difference is added to the initial-state shift. A defect's cell is aligned with the perfect one on the levels of the half of the atoms that lie furthest from the defect. The atoms described are any hydroxyl's O, the nearest metal to any H on metal and, where electrons are trapped, the nearby metal or pair of metals whose spheres gain most s electrons in r²SCAN. Beside an H, those must also match the metals that hold the electrons in our DFT code. If that leaves no O or no metal, the most changed one is added, which is that within 4 Å whose 1s level the defect moves most, up or down. In, Ga and Zn count as bonded to O within 2.65, 2.35 and 2.5 Å, and to H within 2.45, 2.2 and 2.25, and H to O within 1.3.", "film's_making": "The film is modelled by 8 cubic, periodic and stoichiometric cells of 168 atoms, with no surface and no hydrogen of their own. A learned potential cooled each from a melt, at 10 K/ps from 1,900 to 700 K, at no pressure. r²SCAN relaxed the cells to zero pressure, though a cube keeps a shear stress of about 1 GPa, and aged them: it put a vacancy (neutral, and +2) or a proton at each O, or a hydride beside each metal atom, relaxed, undid that and relaxed again, and kept any form that was over 0.04 eV lower with no O–O or metal–metal bond. A wider search can still find lower ones. A sputtered or ALD film isn't made so, and its structure may differ.", "known_errors": "An initial-state shift can have the wrong sign beside a defect: in our first 450 or so defects, r²SCAN's hole added 0.4 to 1.0 eV at a hydroxyl, and took 0.3 to 1.0 eV from a metal with trapped electrons, 0.2 ± 0.1 from a hydride's metal and 0.1 ± 0.2 from an O beside a vacancy. Beside a charged defect that was alone, with no free carriers, the shifts would be roughly 0.2 eV higher for each positive charge and lower for each negative one, which can be 100% of them, and that isn't added. The few drawn atoms leave the zero of the shifts with a hole unsure by about 0.04 eV, or 8% of a shift of 0.5 eV. In five defects' cells, a cutoff of 600 eV or four k-points moved r²SCAN's shifts by at most 0.01 eV, or 2% of their mean size. Between gases, such shifts were within about 5% of those of PySCF with all electrons, though each metal had only two or three gases. No larger cell was tried, and no second code has repeated a film.", "lab_check": "Against hydroxyls' measured O 1s shifts in eight crystalline hydroxides and oxyhydroxides, r²SCAN's were 14% (0.16 eV) off on average, mostly too small, which passes our bar of 25%. LAK's and HSE06's were 12% off. In amorphous InGaZnO₄, ZnGa₂O₄ and ZnAl₂O₄, seven separations of O 1s from a metal's line, less the same in that metal's own oxide, were 92% (0.23 eV) off in r²SCAN, which misses that bar, though the sources themselves scatter by 0.1 to 0.3 eV. The shifts of metal–metal bonds in GaSe and InSe had the right sign and were 33% too small, but are too few for a test. No shift at a vacancy or a hydride was checked.", "series": "XPS shifts: oxygen vacancies in amorphous InGaZnO₄", "cell": {"name": "cell 5, site 152", "atoms_with_no_defect": "In24 Ga24 Zn24 O96", "side_Å": 12.84, "film's_density_g/cm³": 5.84}, "charge": "+2", "metals_about_the_vacant_site_in_the_perfect_film": "InGaZn", "atoms_within_4_Å_of_the_defect_or_described_below,_by_their_numbers_in_this_cell,_xyz_in_Å": "the vacant site: 0.00 0.00 0.00; Ga 24: -1.90 -1.14 0.62; In 6: 1.32 -0.78 -1.93; O 124: -2.38 -0.17 -0.89; Zn 63: 1.45 0.82 2.09; O 86: 1.56 -2.14 -0.41; O 150: -0.36 0.25 -2.64; Ga 41: -1.46 1.47 -1.74; O 110: -2.01 0.15 1.93; O 146: -0.56 -2.37 1.37; O 166: 0.04 2.27 1.98; O 122: 2.13 1.27 -1.80; Ga 33: -1.76 1.99 1.71; O 155: -2.15 2.36 -0.13; Ga 39: 0.14 -3.30 -0.18; O 149: 2.65 -0.83 1.83; O 139: 0.44 -0.38 3.30; O 154: -1.47 -3.06 -1.10; In 11: 1.29 -2.27 2.57; O 125: -0.51 3.03 -2.09; O 115: 2.80 2.17 1.58", "atoms": [{"line": "O 1s of atom 86", "is": "the most changed O within 4 Å", "neighbours_(and_how_many_O_each_metal_has)": "Ga at 1.85 Å (4 O), In at 2.05 Å (5 O), Zn at 2.09 Å (5 O)", "from_the_defect_Å": 2.68, "in_the_perfect_film": "Ga at 1.82 Å (4 O), Zn at 2.02 Å (5 O), In at 2.10 Å (6 O)", "moved_from_there_Å": 0.41, "initial-state_shift_in_r²SCAN_eV": 0.3, "of_which_the_change_from_the_perfect_film_eV": 0.65, "shift_with_the_hole_eV": {"r²SCAN": 0.18, "LAK": 0.2, "HSE06": 0.22}}, {"line": "Zn 2p of atom 63", "is": "the most changed metal within 4 Å", "neighbours": "O at 1.98, 1.98, 2.02 and 2.05 Å; nearest metal Ga at 2.98 Å", "from_the_defect_Å": 2.67, "in_the_perfect_film": "O at 2.02, 2.06, 2.13, 2.14 and 2.15 Å; nearest metal In at 3.10 Å", "moved_from_there_Å": 0.64, "initial-state_shift_in_r²SCAN_eV": 0.79, "of_which_the_change_from_the_perfect_film_eV": 0.76, "shift_with_the_hole_eV": {"r²SCAN": 0.6, "LAK": 0.62, "HSE06": 0.65}}], "other_atoms_within_4_Å": {"columns": "the atom (and its neighbours), its distance from the defect in Å, its initial-state shift in r²SCAN, and the change in that from the perfect film, in eV", "rows": ["Ga 24 (4 O, was 5 O) 2.30 0.94 0.51", "In 6 (5 O, was 6 O) 2.47 0.18 0.40", "O 124 (In2Ga2) 2.54 0.89 0.39", "O 150 (InGa2) 2.68 0.34 0.48", "Ga 41 (5 O) 2.71 0.27 0.16", "O 110 (Ga3, was InGa3) 2.79 0.42 0.23", "O 146 (In2Ga2) 2.79 1.12 0.50", "O 166 (InGaZn2) 3.01 0.35 0.23", "O 122 (In3, was In3Ga) 3.06 0.03 0.04", "Ga 33 (4 O) 3.16 0.08 0.14", "O 155 (InGa2Zn) 3.20 0.64 0.17", "Ga 39 (4 O) 3.31 0.36 0.32", "O 149 (InGaZn2) 3.32 0.08 0.13", "O 139 (In2GaZn) 3.35 0.09 0.18", "O 154 (InGa2) 3.57 0.45 0.20", "In 11 (5 O) 3.67 0.43 0.32", "O 125 (Ga2Zn2) 3.72 -0.20 -0.04", "O 115 (In2Zn2) 3.88 0.29 0.15"]}, "initial-state_shifts_in_r²SCAN_of_the_cell's_95_O": {"mean_change_from_the_perfect_film_of_the_13_within_4_Å_eV": 0.26, "greatest_eV": {"here": 1.12, "at_the_same_sites_in_the_perfect_film": 0.68}, "number_over_+0.8_eV": {"here": 2, "at_the_same_sites_in_the_perfect_film": 0}}, "rough_addition_to_the_shifts_beside_the_defect_if_it_were_alone,_with_no_background_or_free_carriers,_as_a_point_charge_in_the_film's_calculated_static_permittivity_eV": 0.4, "mean_seconds_for_one_hole_on_16_vCPUs,_with_the_last_two_starting_from_r²SCAN's_orbitals": {"the start in PBEsol": 282, "r²SCAN": 476, "LAK": 526, "HSE06": 2624}, "run_times": ["r²SCAN ground state, with core levels and field gradients, in VASP, 2 runs (167 to 168 atoms): 502 to 905 s each on 16 vCPUs (AMD EPYC, Intel Xeon).", "single points with a core hole in r²SCAN, then LAK, then HSE06, in VASP, 2 runs (167 atoms): 2,485 to 5,334 s each on 16 vCPUs (Intel Xeon).", "LAK ground state, with core levels and field gradients, in VASP (167 atoms): 816 s on 16 vCPUs (AMD EPYC).", "HSE06 ground state, with core levels and field gradients, in VASP (167 atoms): 2,730 s on 16 vCPUs (AMD EPYC)."]}